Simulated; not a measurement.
{"step": "TiCpCl3* + Si* → TiCpCl2* + SiCl*", "abbreviations": {"Cp": "cyclopentadienyl, C5H5"}, "face": "Ti₅Si₃(0001)", "about": "Part of a network of reactions for the thermal atomic layer deposition of Ti5Si3 on itself. The slab was cut from the crystal at rev-vdW-DF2's lattice (a = 7.444, c = 5.105 Å), and is 7.7 Å thick, with its lowest 53% of atoms held and Si and Ti outermost. In rev-vdW-DF2 it had the lowest surface energy of 13 endings of 3 low-index faces that aren't polar, each in its smallest cell, at chemical potentials midway between those of the film's equilibria with its two neighbouring solids. It's a magnet in rev-vdW-DF2, with up to 0.3 μB on an atom, and the learned potentials that proposed its structures take no spin. In rev-vdW-DF2's tests of this slab with Cl, CO and an adatom, a finer k-mesh than the energies' moved an energy of adsorption by up to 0.005 eV (0.2%), and more held layers by 0.08 eV (3.8%), where the percentages are of those energies' mean size. The moments lie in the slab's held underside, and the calculated crystal has none. They vary by a few μB a cell with the method and the k-mesh, at little cost in energy. r²SCAN+rVV10 would make the clean slab a stronger magnet, and 10 meV an atom lower than without spin, but that state isn't used.", "method": "Plane-wave PAW DFT in our DFT code. rev-vdW-DF2 made the structures and vibrations, from starts that learned potentials proposed, and r²SCAN+rVV10, optB88-vdW and RPBE are single points on those structures. optB88-vdW is close kin to rev-vdW-DF2, so their agreement shows little, and RPBE has no dispersion, so it binds large fragments too weakly. A star marks what is adsorbed. Each fragment is alone in its cell on a clean face, where a film that grows is crowded and rough. Energies are electronic, with no zero-point energy unless they say so. The slab is Ti54Si36, with its lowest 48 atoms held, in a cell of 1.44 nm² by 25 Å, with a dipole correction. Its k-mesh is 2×2 shifted for structures and 2×2 shifted for energies, which are extrapolated from a Gaussian smearing of 0.2 eV. Each energy had a search for lower electronic states. rev-vdW-DF2's also tested for a magnet, and the other methods have spin only where it found one. Wavenumbers are with the slab held still, so by the reduced mass the stretch of a bond to one of its atoms is too low, by up to about half where that atom is much the lighter. Reactants and products are each at their lowest found, and apart, from runs that aren't among those timed here. For a metal complex that any cycle doses, a whole silane, H2, O2, O3 and N2O, that is only among the forms in which it lands from the gas. Atoms count as bonded within 1.22 times the sum of their covalent radii plus 0.1 Å, and hollows of different stacking aren't told apart.", "search": "The learned potential PET-MAD began 18 scans and 40 guesses with the bonds half made, and refined the lowest, which it also tried at 24 other places. Another learned potential climbed from 32 copies of the lowest tops. DFT tried 3 of the lowest paths, and a lower one may exist. Moves between sites and conformers are taken to be faster than the step. One calculator jumped between all these structures, which is the likely cause of any warning on its trajectory's energy.", "known_errors": ["Against 15 barriers of small molecules on Ru, Rh, Ir and NiAl, derived from measurements (three are those of functionals that match molecular beams, one of them RPBE), the mean absolute error was 0.41 eV (46% of the mean size) in rev-vdW-DF2, 0.50 (55%) in r²SCAN+rVV10, 0.35 (39%) in optB88-vdW and 0.16 (18%) in RPBE. On average rev-vdW-DF2 put the 7 from the gas 0.56 eV (77%) too low, the 5 splittings on the surface 0.29 eV (31%) too low and the 3 recombinations 0.28 eV (22%) too high. In rev-vdW-DF2, 29 differences between them of over 0.2 eV (0.87 on average) were 58% off, and 86% had the right sign. So rev-vdW-DF2 missed our pass mark (0.2 eV and 25%, with differences under 50% off and 85% right in sign). RPBE met it. Trends between faces are barely tested. No measured case had a halogen, a precursor or a large ligand, or was on Mo or a silicide.", "In all 26 whole reactions that were checked against tabulated enthalpies (of metal halides, carbonyls and RuO₄), all four methods put the way from the gaseous precursor to the film too far uphill, by a mean 1.6 to 1.9 eV a molecule (47% to 57% of the mean size). Their spread doesn't show this error, and how it's shared among the steps is unknown.", "A random 162 steps were searched again on PET-MAD alone, about three times as hard and from another seed. In rev-vdW-DF2 its top was over 0.1 eV lower (about 14% of a typical barrier) in 24, and that much higher in 11. Only 10 of the lower ones were converged saddles that lead to the products, and those were at most 0.5 eV lower.", "As a test of the program alone, VASP made r²SCAN+rVV10 single points on the same structures for 1099 steps of smaller fragments without spin. Its barriers differed from our DFT code's by a mean 0.004 eV (0.6% of their mean size), and by at most 0.03."], "outcome": "The top is a saddle that was converged on DFT's forces, with a negative curvature along its mode. DFT relaxations from its two sides gave the structures before and after it. Those could stop at 0.05 eV/Å, so either may be a shelf and no true minimum.", "top_above_the_reactants_eV": {"rev-vdW-DF2": 1.44, "r²SCAN+rVV10": 1.61, "optB88-vdW": 1.54, "RPBE": 1.73, "range": "0.29 eV, 18% of their mean size (0.17 eV without RPBE)"}, "reaction_energy_eV": {"rev-vdW-DF2": -1.16, "r²SCAN+rVV10": -1.01, "optB88-vdW": -0.94, "RPBE": -0.52, "range": "0.64 eV, 71% of their mean size (0.22 eV without RPBE)", "signs": "agree"}, "rates": {"about": "By transition-state theory, at kT/h over the highest in free energy of the top and the two sides, with no tunnelling, diffusion or count of equivalent paths. Where two fragments meet, a constant is per site, and is to be multiplied by both coverages. The adsorbate's atoms vibrate harmonically on a rigid slab, with imaginary modes and those under 50 cm⁻¹ raised to that, which understates the entropy of what is loosely bound.", "°C": [200, 300, 400], "forward": {"rev-vdW-DF2_zero_point_change_to_the_top_eV": -0.05, "rev-vdW-DF2_prefactor_over_the_top_at_300_°C_per_s": "1.5e+12", "log10_rate_constant_per_s": {"rev-vdW-DF2": [-2.7, -0.1, 1.8], "r²SCAN+rVV10": [-4.4, -1.5, 0.5], "optB88-vdW": [-3.8, -1.0, 1.0], "RPBE": [-5.7, -2.6, -0.4], "range": [3.0, 2.5, 2.2], "range_without_RPBE": [1.7, 1.4, 1.3]}}, "backward": {"rev-vdW-DF2_zero_point_change_to_the_top_eV": 0.07, "rev-vdW-DF2_prefactor_over_the_top_at_300_°C_per_s": "1.4e+12", "log10_rate_constant_per_s": {"rev-vdW-DF2": [-16.3, -11.3, -7.9], "r²SCAN+rVV10": [-16.4, -11.5, -8.0], "optB88-vdW": [-15.1, -10.3, -7.0], "RPBE": [-12.5, -8.2, -5.2], "range": [3.9, 3.3, 2.8], "range_without_RPBE": [1.3, 1.2, 1.0]}}}, "in_rev-vdW-DF2": {"apart": {"TiCpCl3*": "Ti to 2 Ti; Cl to 1 Ti (×3)", "Si*": "Si to 1 Si and 3 Ti", "TiCpCl2*": "Ti to 3 Si and 4 Ti; C to 1 Ti (×3); C to 2 Ti (×2); Cl to 1 Ti (×2)", "SiCl*": "Si to 1 Si and 3 Ti; Cl to 1 Ti"}, "along_the_path": {"before": {"eV_against_the_top_on_the_structures_mesh": -0.68, "parting_Ti1–Cl12_Å": 2.29, "forming_Cl12–Si15_Å": 6.12, "bonded": "Ti to 2 Ti; C to 1 Ti; H to 1 Ti; Cl to 1 Ti (×2); Si to 3 Si and 3 Ti"}, "top": {"eV_against_the_top_on_the_structures_mesh": 0.0, "parting_Ti1–Cl12_Å": 2.51, "forming_Cl12–Si15_Å": 2.54, "bonded": "Ti to 1 Si and 2 Ti; C to 1 Ti; H to 1 Ti; Cl to 1 Ti (×2); Si to 2 Si and 2 Ti"}, "after": {"eV_against_the_top_on_the_structures_mesh": -1.0, "parting_Ti1–Cl12_Å": 4.87, "forming_Cl12–Si15_Å": 2.1, "bonded": "Ti to 3 Ti; Cl to 1 Ti (×2); Si to 2 Si and 2 Ti"}}, "at_the_top": {"bonds_to_the_slab_Å": {"Ti1–Ti(s)": [3.01, 3.15], "Ti1–Si(s)": [3.1], "C8–Ti(s)": [2.48], "H9–Ti(s)": [2.12], "Cl13–Ti(s)": [2.39], "Cl14–Ti(s)": [2.37], "Si15–Si(s)": [2.42, 2.5], "Si15–Ti(s)": [2.62, 2.62]}, "own_bonds_Å": {"Ti1–C2": 2.41, "Ti1–C4": 2.43, "C2–C4": 1.42, "Ti1–C6": 2.4, "C4–C6": 1.41, "Ti1–C8": 2.3, "C6–C8": 1.43, "Ti1–C10": 2.35, "C2–C10": 1.41, "C8–C10": 1.44, "Ti1–Cl12": 2.51, "Ti1–Cl13": 2.42, "Ti1–Cl14": 2.62, "Cl12–Si15": 2.54}, "bader_charge_e": -1.05, "bader_charges_e": {"Ti1": 1.4, "C2": -0.1, "C4": -0.13, "C6": -0.1, "C8": -0.33, "C10": -0.14, "Cl12": -0.61, "Cl13": -0.63, "Cl14": -0.65, "Si15": -0.08}, "work_function_eV": {"clean": 4.54, "with_it": 4.34}, "d_band_centre_of_the_bonded_atoms_when_clean_eV": 1.0, "moment_of_the_cell_μB": {"clean": 1.9, "with_it": 1.26}, "largest_move_of_a_slab_atom_Å": 0.25, "wavenumbers_cm-1": "34i 60 61 76 109 127 136 143 151 173 187 191 200 210 234 242 251 277 292 312 364 584 594 790 809 820 831 878 911 921 982 1027 1050 1064 1122 1225 1337 1367 1413 1424 2745 3130 3137 3165 3167", "structure_Å": "Ti1 0.00 0.00 2.54; C2 -0.05 -1.70 4.25; H3 -0.86 -1.74 4.97; C4 1.17 -0.99 4.42; H5 1.45 -0.40 5.29; C6 1.95 -1.19 3.27; H7 2.95 -0.80 3.08; C8 1.19 -1.96 2.34; H9 1.67 -2.52 1.50; C10 -0.04 -2.31 2.98; H11 -0.84 -2.91 2.54; Cl12 -2.35 -0.12 3.43; Cl13 -0.91 2.22 2.20; Cl14 2.10 1.57 2.37; Si15 -3.78 -0.18 1.34; Ti(s) 0.78 -1.34 -0.03; Ti(s) -0.86 1.51 -0.09; Si(s) -1.72 -0.94 0.14; Ti(s) 2.26 1.39 0.01; Ti(s) -3.51 0.51 -1.18; Ti(s) -4.08 -2.31 -0.15; Si(s) -5.73 -0.38 -0.08"}}, "notes": ["TiCpCl3* is taken as it lands from the gas, with no full bond from its Ti to the slab. A form with one may be much lower, and may be the one in which it lands on another face."], "doubts": ["Some of these results are doubtful; see the notes after them."], "notes_on_the_results": {"doubts": ["TiCpCl3* has no spin in r²SCAN+rVV10, which would make the slab a stronger magnet. Its energy includes rev-vdW-DF2's change with spin less the clean slab's, of -0.01 eV.", "TiCpCl3* had the program's warning on its electronic state: unconfirmed state.", "Si* has no spin in r²SCAN+rVV10, which would make the slab a stronger magnet. Its energy includes rev-vdW-DF2's change with spin less the clean slab's, of -0.01 eV.", "Si* had the program's warning on its electronic state: unconfirmed state.", "TiCpCl2* has no spin in r²SCAN+rVV10, which would make the slab a stronger magnet. Its energy includes rev-vdW-DF2's change with spin less the clean slab's, of -0.05 eV.", "TiCpCl2* had the program's warning on its electronic state: unconfirmed state.", "TiCpCl2* has a ring that lies on the slab, and holds its Ti by only one carbon, so it's well on the way to splitting.", "SiCl* has no spin in r²SCAN+rVV10, which would make the slab a stronger magnet. Its energy includes rev-vdW-DF2's change with spin less the clean slab's, of -0.01 eV.", "SiCl* had the program's warning on its electronic state: unconfirmed state.", "The top has no spin in r²SCAN+rVV10, which would make the slab a stronger magnet. Its energy includes rev-vdW-DF2's change with spin less the clean slab's, of -0.01 eV.", "The top had the program's warning on its electronic state: unconfirmed state."]}, "run_times": ["a search for a fragment's poses with the learned potential PET-MAD (104 atoms): 1,333 s on 16 vCPUs (AMD EPYC).", "a search for a step's saddles with the learned potential PET-MAD (105 atoms): 3,795 s on 16 vCPUs (AMD EPYC).", "rev-vdW-DF2 search for a saddle and its ends in our DFT code, with the learned potential PET-MAD choosing the steps, 2 runs (105 atoms): 6,053 to 6,324 s each on 16 vCPUs (AMD EPYC, Intel Xeon).", "rev-vdW-DF2 relaxation of a slab in our DFT code (90 atoms): 550 s on 16 vCPUs (Intel Xeon).", "rev-vdW-DF2 single point on a slab in our DFT code, with a search for lower electronic states, 5 runs (90 to 105 atoms): 33 to 4,330 s each on 16 vCPUs (AMD EPYC, Intel Xeon).", "r²SCAN+rVV10 single point on a slab in our DFT code, with a search for lower electronic states, 2 runs (90 to 105 atoms): 215 to 279 s each on 16 vCPUs (Intel Xeon).", "optB88-vdW single point on a slab in our DFT code, with a search for lower electronic states, 2 runs (90 to 105 atoms): 877 to 1,746 s each on 16 vCPUs (AMD EPYC, Intel Xeon).", "RPBE single point on a slab in our DFT code, with a search for lower electronic states, 2 runs (90 to 105 atoms): 1,258 to 1,398 s each on 16 vCPUs (AMD EPYC, Intel Xeon).", "searches for saddles and their ends with a learned potential, and not DFT (105 atoms): 48 s on one shared H100.", "rev-vdW-DF2 force constants of an adsorbate by finite differences in our DFT code, 3 runs (105 atoms): 1,609 to 3,925 s each on 16 vCPUs (AMD EPYC, Intel Xeon)."]}